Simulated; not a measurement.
{"formula": "Ba2P7Br", "space_group": "P2_1/m", "property": "surface energy and band edges", "of": {"face": "(1 0 0)", "termination": "Br, with Ba at 1.39 Å and 2 P at 2.03 Å beneath it as cut"}, "method": {"name": "r²SCAN+rVV10 on a slab, with HSE06 for the band edges that are marked so", "program": "dft", "known_error": "In our tests on ten faces, ionisation energies were on average 0.4 eV off in HSE06 and 0.8 in r²SCAN, and up to 1.1 and 1.7 too low (MgO), and seven faces' affinities 0.3 and 0.4 eV off on average, and up to 0.9 and 1.2; the surface energy is untested."}, "notes": ["The band edges are the crystal's own, and leave out the face's states in the gap.", "The cut isn't flat, but goes round some atoms.", "The cut breaks 9.8 Ba–P (3.36 to 3.50 Å) and 7.4 Ba–Br (3.55 to 3.71 Å) bonds per nm², for the two new faces together.", "The slab is bare and stoichiometric. A learned potential (PET-OMat) chose its cut and starting positions, from which r²SCAN+rVV10 relaxed it, with its middle held. A reconstruction may have been missed.", "The remaining notes are on the crystal's structure and ground state.", "The gap in r²SCAN+rVV10 is typically 20 to 30% too narrow, by our tests."], "values": {"surface_energy_J_per_m2": 0.5, "ionisation_energy_eV": 5.13, "electron_affinity_eV": 3.42, "ionisation_energy_hse06_eV": 5.38, "electron_affinity_hse06_eV": 3.21, "gap_at_face_eV": 1.55, "filled_surface_states_above_valence_top_eV": 0.16, "tensile_surface_stress_averaged_over_directions_N_per_m": 0.0, "outer_atoms_move_out_from_slab_middle_A": {"Br": -0.2}}, "structure": {"cell": {"a": 6.323, "b": 6.851, "c": 11.892, "beta": 95.88}, "sites": [["Ba", "2e", 0.0666, 0.25, 0.352], ["Ba", "2e", 0.2869, 0.25, 0.9543], ["P", "2e", 0.4921, 0.25, 0.551], ["P", "2e", 0.8313, 0.25, 0.5929], ["P", "2e", 0.8328, 0.25, 0.7767], ["P", "4f", 0.3588, 0.079, 0.687], ["P", "4f", 0.3735, 0.5045, 0.1961], ["Br", "2e", 0.8459, 0.25, 0.0853]], "relaxed_in": "r²SCAN+rVV10", "starting_structure": "a calculated one from the Materials Project", "slab": {"atoms": 60, "thickness_A": 18.9, "surface_cell": {"a": 6.85, "b": 11.89, "gamma": 90.0}}}, "ground_state": {"method": "r²SCAN+rVV10", "program": "dft", "energy_above_hull_meV_per_atom": 0, "magnetic_order": "none"}, "notes_on_the_results": {"notes": ["Another cut of this face gives 0.54 J/m²."]}, "run_times": {"this_property": ["The learned potential PET-OMat, first guess at the structure, which DFT may not use (20 atoms): 11 s on 4 vCPUs (AMD EPYC).", "The learned potential PET-OMat, screening and relaxations of candidate slabs, 3 runs (at most 128 atoms): from 69 s (1 face) to 5.1 min (14 faces) on 16 vCPUs, summing to 7.6 min.", "r²SCAN+rVV10 relaxation in a fixed cell, 8 runs (cell with vacuum): from 12 s (20 atoms, 9 k-points, 5 steps) to 42 s (60 atoms, 6 k-points, 7 steps) on 16 vCPUs (AMD EPYC), summing to 3.2 min.", "r²SCAN+rVV10 single point, 4 runs (20 atoms): from 12 s (4 k-points, cell with vacuum) to 21 s (12 k-points, cell with vacuum) on 4 vCPUs (AMD EPYC), summing to 64 s.", "r²SCAN+rVV10 single point, 11 runs: from 5 s (20 atoms, 36 k-points) to 24 s (60 atoms, 8 k-points, cell with vacuum) on 16 vCPUs (AMD EPYC), summing to 2.9 min.", "r²SCAN+rVV10 single point with band energies, 4 runs (cell with vacuum): from 41 s (40 atoms, 12 k-points, bands at 16 k-points) to 51 s (60 atoms, 8 k-points, bands at 17 k-points) on 16 vCPUs, summing to 3.2 min.", "r²SCAN+rVV10 single point with band energies, 2 runs (20 atoms, bands at 1 k-point): 12 s (18 k-points) and 13 s (24 k-points) on 4 vCPUs (AMD EPYC).", "HSE06 single point with band energies (20 atoms, 24 k-points, bands at 3 k-points): 19 s on 32 vCPUs (Intel Xeon).", "HSE06 single point, 4 runs (4 k-points, cell with vacuum): from 13 s (20 atoms) to 57 s (40 atoms) on 16 vCPUs (AMD EPYC), summing to 2.7 min.", "Together these used 5.5 vCPU-hours.", "These runs were for 4 cuts of its faces together."]}}